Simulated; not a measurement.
{"formula": "Ca2ZnBi2", "space_group": "Cmc2_1", "property": "Seebeck coefficient against doping and temperature", "of": {"carriers": "electrons"}, "method": {"name": "Boltzmann equation at a constant relaxation time, on HSE06's bands with spin–orbit coupling, as our own script fitted them to its levels and r²SCAN's", "program": "The DFT code and BoltzTraP2 26.3.1", "known_error": "In our tests on five undoped semimetals at 300 K, it had the wrong sign in two, and missed the measured coefficients by 8 to 79 μV/K, while it gave another, Fe₂VAl, a false gap of about 1 eV. In later tests with the DFT code on ScAs and WSi₂, whose bands overlap by over 1 eV, it had the right signs, and missed their small coefficients by up to 7 μV/K. Our only test on a doped crystal whose bands overlap by over 0.1 eV in r²SCAN was Cu₃SbSe₄, which is really a semiconductor, and there it missed measured coefficients by up to 370 μV/K. Our checks add no k-points between the lines that a note describes, so a value can occasionally be off by several times what they show, above all where many bands cross near an edge, as in a supercell."}, "notes": ["Each mass is that of one parabolic band with as many electrons and the same conductivity or Seebeck coefficient. Those are of the electrons alone, and count the undoped crystal's own among them.", "The values without an axis are for grains of all orientations side by side.", "While one sign of carrier conducts, the coefficient depends on how the relaxation time changes with energy, and not on its length. The second set of values has scattering in proportion to the density of states, which in doped crystals missed measurements by more, nearly always falling short, and sometimes had the wrong sign. Among undoped semimetals it had the measured sign in CoSi, NbP, NbAs, TaAs and ScAs, but on r²SCAN's bands not in Fe₂VAl.", "Doping only moves the Fermi level in the static crystal's bands, which is crude at 10²¹ per cm³. Phonon drag and polarons are left out, and whether the crystal can be so doped or so heated isn't calculated.", "The remaining notes are on the crystal's structure and ground state.", "Without spin–orbit coupling, the gap in r²SCAN+rVV10 of a compound of Pb, Bi or Po can be far wider than the real one, as it is in PbTe and Bi₂Te₃.", "With spin–orbit coupling a gap in r²SCAN+rVV10 is usually too narrow, so it needn't be nearer the real one than the gap without."], "caution": "Some of these results are doubtful; see the notes after them.", "structure": {"cell": {"a": 4.629, "b": 17.256, "c": 7.296}, "sites": [["Ca", "4a", 0, 0.0162, 0], ["Ca", "4a", 0, 0.2028, 0.3004], ["Zn", "4a", 0, 0.4094, 0.1629], ["Bi", "4a", 0, 0.1697, 0.7613], ["Bi", "4a", 0, 0.429, 0.7758]], "relaxed_in": "r²SCAN+rVV10", "starting_structure": "a calculated one, made by putting other elements into a structure from the Materials Project or the Crystallography Open Database and relaxing it with the learned potential PET-OMat"}, "values": {"net_doping_per_cm3": [1e+18, 1e+19, 1e+20, 1e+21], "seebeck_coefficient_microvolt_per_K": {"300 K": [-20, -29, -50, -20], "600 K": [-23, -34, -82, -43], "900 K": [-25, -34, -92, -64]}, "seebeck_coefficient_with_scattering_by_density_of_states_microvolt_per_K": {"300 K": [-9, -18, -28, 25], "600 K": [-4, -11, -39, 20], "900 K": [-1, -5, -30, 18]}, "seebeck_coefficient_by_axis_microvolt_per_K": {"a": {"300 K": [-65, -70, -56, -18], "600 K": [-88, -95, -99, -39], "900 K": [-98, -104, -124, -59]}, "b": {"300 K": [21, 12, -26, -60], "600 K": [53, 44, -28, -86], "900 K": [73, 67, -4, -108]}, "c": {"300 K": [28, 23, -40, -18], "600 K": [43, 35, -50, -40], "900 K": [49, 41, -36, -61]}}, "conductivity_over_relaxation_time_1e18_per_ohm_m_s": {"300 K": [4.6, 4.8, 9.5, 55], "600 K": [6.1, 6.3, 10, 53], "900 K": [8.3, 8.4, 11, 51]}, "conductivity_over_relaxation_time_by_axis_1e18_per_ohm_m_s": {"a": {"300 K": [6.8, 7.6, 21, 130], "600 K": [9.6, 10, 21, 130], "900 K": [13, 14, 23, 120]}, "b": {"300 K": [2.9, 2.9, 3.4, 10], "600 K": [3.8, 3.7, 3.7, 12], "900 K": [5.1, 4.9, 4.4, 13]}, "c": {"300 K": [4.0, 3.8, 4.3, 21], "600 K": [5.0, 4.8, 5.1, 22], "900 K": [6.4, 6.3, 6.2, 21]}}, "undoped_seebeck_coefficient_microvolt_per_K": {"300 K": -19, "600 K": -22, "900 K": -24}, "undoped_seebeck_coefficient_with_scattering_by_density_of_states_microvolt_per_K": {"300 K": -7, "600 K": -3, "900 K": 0}, "undoped_seebeck_coefficient_by_axis_microvolt_per_K": {"a": {"300 K": -64, "600 K": -87, "900 K": -97}, "b": {"300 K": 22, "600 K": 54, "900 K": 74}, "c": {"300 K": 29, "600 K": 43, "900 K": 50}}, "undoped_conductivity_over_relaxation_time_1e18_per_ohm_m_s": {"300 K": 4.5, "600 K": 6.1, "900 K": 8.2}, "undoped_conductivity_over_relaxation_time_by_axis_1e18_per_ohm_m_s": {"a": {"300 K": 6.7, "600 K": 9.5, "900 K": 13}, "b": {"300 K": 2.9, "600 K": 3.9, "900 K": 5.1}, "c": {"300 K": 4.0, "600 K": 5.0, "900 K": 6.4}}, "undoped_carriers_of_each_sign_per_cm3": {"300 K": 2.3e+19, "600 K": 3.4e+19, "900 K": 5e+19}, "fermi_level_above_the_conduction_band_bottom_eV": {"300 K": [0.06, 0.07, 0.18, 0.58], "600 K": [0.06, 0.07, 0.17, 0.56], "900 K": [0.05, 0.06, 0.16, 0.54]}, "conductivity_mass_in_electron_masses": {"300 K": [0.3, 0.3, 0.31, 0.51], "600 K": [0.31, 0.31, 0.32, 0.53], "900 K": [0.33, 0.33, 0.35, 0.56]}, "seebeck_mass_in_electron_masses": {"300 K": [0.41, 0.41, 0.42, 0.68], "600 K": [0.42, 0.42, 0.44, 0.72], "900 K": [0.45, 0.45, 0.48, 0.72]}, "highest_power_factor_over_relaxation_time_1e10_W_per_m_K2_s": {"300 K": 2.8, "600 K": 10, "900 K": 21}, "doping_at_that_power_factor_per_cm3": {"300 K": 4e+20, "600 K": 4e+20, "900 K": 6e+20}, "seebeck_coefficient_at_that_power_factor_microvolt_per_K": {"300 K": -30, "600 K": -59, "900 K": -74}, "overlap_of_these_bands_eV": 0.18}, "ground_state": {"method": "r²SCAN+rVV10", "program": "dft", "energy_above_hull_meV_per_atom": 8, "magnetic_order": "none"}, "notes_on_the_results": {"notes": ["The bands are r²SCAN's, corrected by a fit to HSE06's own levels at 54 k-points. Near the edges the fit misses a point that is left out of it by about 4 meV, on average.", "The bands have an overlap of 0.18 eV, against an overlap of 0.18 eV in r²SCAN with spin–orbit coupling. A narrow gap or an overlap can change much with the method, and these results with it.", "Within 0.3 eV of their bottom, the conduction bands have minima at the zone-boundary point k = (0, 1, 0) (one valley). Here k is in the reciprocal axes of the conventional cell. Valleys with a barrier of under 15 meV between them count as one. Where two bands cross, the interpolation can make the crossing look like a valley.", "The sums count the calculated bands' states within 1.2 eV of the band edges, with BoltzTraP2's limit on the Fermi function's argument (fd._FD_XMAX) set to 60. For the second set, our script finds the mean squared velocity at each energy in bins of 0.005 meV, on up to eight randomly shifted k-meshes.", "BoltzTraP2 interpolated the bands from 1,191 k-points that symmetry leaves distinct, and misses further points near the edges by about 1 meV. The crystal's lattice planes lie up to 8.6 Å apart, so each k-point near a band edge was put on a line of 16 across the zone, at right angles to those planes. As a check, the sums were repeated with lines of half as many, and with a Fourier series that is smoother from one line to the next, and on a coarser mesh of the interpolated bands, each time with other random shifts. That changes the given tables of Seebeck coefficients and conductivities by 5% or less, with a coefficient's size taken as at least 86 μV/K and at most 500.", "The undoped crystal's own electrons and holes change the coefficient by 10 μV/K or more up to 10¹⁹ per cm³ at 300 K, up to 10²⁰ at 600 K and up to 10²⁰ at 900 K, and the second set's often at heavier doping and lower temperature too. Those values hang on the overlap, and on giving electrons and holes the same relaxation time.", "The undoped values hang on the overlap, and the coefficient above all on the assumption that electrons and holes have the same relaxation time.", "The highest power factor is sought among the dopings of 10¹⁷ to 10²¹ per cm³ that give the coefficient the carriers' own sign, and leave the Fermi level within 0.5 eV of the overlap. At 300, 600 and 900 K its coefficient is under 100 μV/K in size, so the carriers' own conduction of heat would leave a poor thermoelectric.", "The remaining notes are on the crystal's structure and ground state.", "Spin–orbit coupling takes the ground state's density of states at the Fermi level from 0.00 to 0.02 per eV per atom."]}, "run_times": {"this_property": ["r²SCAN single point, 2 runs (10 atoms): 12 s (36 k-points) and 30 s (160 k-points) on 4 vCPUs (AMD EPYC).", "r²SCAN single point with band energies (10 atoms, 120 k-points, bands at 83 k-points): 16 s on 16 vCPUs (AMD EPYC).", "r²SCAN single point with band energies, 3 runs (10 atoms, 120 k-points): from 25 s (bands at 12 k-points) to 46 s (bands at 16 k-points) on 4 vCPUs (AMD EPYC), summing to 1.9 min.", "r²SCAN+SOC single point with band energies, 9 runs (10 atoms, 80 k-points): from 23 s (bands at 12 k-points) to 64 s (bands at 84 k-points) on 16 vCPUs, summing to 7.3 min.", "Gaussian-process model of a hybrid's correction to the bands, 4 runs: 2 to 3 s each on 4 vCPUs (AMD EPYC), summing to 9 s.", "HSE06+SOC single point with band energies, 6 runs (10 atoms, 36 k-points, light settings): from 1.8 min (bands at 6 k-points) to 2.3 min (bands at 9 k-points) on 32 vCPUs (AMD EPYC), summing to 12 min.", "r²SCAN+SOC single point with band energies, 7 runs (10 atoms, 80 k-points): from 79 s (bands at 101 k-points) to 4.9 min (bands at 102 k-points) on 16 vCPUs (Intel Xeon), summing to 20 min.", "BoltzTraP2, band interpolation and Boltzmann transport, 4 runs (10 atoms, 12 bands): from 27 s to 78 s (both of those: 1,191 irreducible k-points) on 4 vCPUs (AMD EPYC), summing to 3.6 min.", "BoltzTraP2, band interpolation and search for valleys (10 atoms, 12 bands, 486 irreducible k-points): 17 s on 4 vCPUs (AMD EPYC).", "Together these used 14 vCPU-hours."]}}